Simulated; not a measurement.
{"formula": "Sr4In5Ge2", "space_group": "P2/m", "property": "orbital make-up of the electronic states", "method": {"name": "r²SCAN, with Löwdin's projections of the states", "program": "our DFT code", "known_error": "In our tests on 61 crystals, our DFT code and VASP agreed within 0.05 eV on a centre and 1 point on a share nine times in ten, but another choice of orbitals often changes a share by 10 to 60% of itself, and typically moves a centre by 0.1 eV, or by 0.3 for an early metal's d and 0.7 for a metal's p."}, "notes": ["Our DFT code projects the states on free atoms' orbitals, made orthogonal by Löwdin's method, and our own script averages over energy, so counts and shares are approximate.", "A shell's centre is the mean energy of the middle 80% of its filled states, over all its element's atoms, and its marks are the means around their 10% and 90% points. Its count includes its share of the bonds, so a formally empty shell has one too.", "Energies are from the Fermi level, and states are counted down to −17 eV. A shell may have gaps between its marks, so its centre is a mean and needn't be a level. Weight in a distant band can pull a mark far out, and the centre too.", "Densities of states are of both spins, and are converged to about 5%, except beside narrow peaks and in dips. Those at the Fermi level are averaged over about 0.1 eV, so beside a steep edge they take in its tail.", "The rest of the states lies in shells that aren't named, such as most elements' outer s, or in no orbital, as between the atoms. Most metals' empty p shells aren't projected on, so their neighbours' counts and shares take in part of that weight.", "The empty d shell of Sr is projected on for the shares, and not for the counts.", "The d shell of Sr is wide enough to take in part of the neighbours' states, so its weight at the Fermi level can be too high.", "These states are calculated without spin–orbit coupling, which would split In 5p."], "values": {"filled_shells": {"In 5s": {"electrons_per_atom": 1.3, "centre_eV": -5.4, "lower_mark_eV": -7.8, "upper_mark_eV": -1.9}, "In 5p": {"electrons_per_atom": 2.5, "centre_eV": -2.03, "lower_mark_eV": -6.2, "upper_mark_eV": -0.3}, "Ge 4s": {"electrons_per_atom": 1.4, "centre_eV": -8.63, "lower_mark_eV": -10.1, "upper_mark_eV": -4.0}, "Ge 4p": {"electrons_per_atom": 3.3, "centre_eV": -2.58, "lower_mark_eV": -6.3, "upper_mark_eV": -0.8}}, "states_at_the_fermi_level_per_eV_per_atom": 0.45, "mean_states_per_eV_per_atom_in_ranges_from_the_fermi_level": {"−1.5 to 0 eV": 0.56, "−0.3 to 0 eV": 0.47, "0 to 0.3 eV": 0.49, "0 to 1.5 eV": 0.44}, "shares_at_the_fermi_level_percent": {"In 5p": 42, "Sr 4d": 37, "Ge 4p": 8, "In 5s": 7, "Ge 4s": 2, "the rest": 4}, "states_at_the_fermi_level_per_eV_per_atom_of_its_element": {"Sr 4d": 0.46, "In 5s": 0.072, "In 5p": 0.42, "Ge 4s": 0.039, "Ge 4p": 0.21}}, "structure": {"cell": {"a": 7.661, "b": 5.005, "c": 8.819, "beta": 87.83}, "sites": [["Sr", "2m", 0.2545, 0, 0.6146], ["Sr", "2m", 0.2858, 0, 0.1468], ["In", "1b", 0, 0.5, 0], ["In", "2n", 0.0744, 0.5, 0.3477], ["In", "2n", 0.3693, 0.5, 0.8853], ["Ge", "2n", 0.4326, 0.5, 0.3743]], "relaxed_in": "r²SCAN", "starting_structure": "a calculated one from the Alexandria database"}, "ground_state": {"method": "r²SCAN", "program": "our DFT code", "energy_above_hull_meV_per_atom": 116, "magnetic_order": "none"}, "notes_on_the_results": {"notes": ["Within 1.5 eV of the Fermi level the density of states, per eV and atom and averaged over about 0.1 eV, is highest (0.64) at −1.20 eV. Within 1.5 eV of the Fermi level it is lowest (0.33) at +1.45 eV."]}, "run_times": {"this_property": ["Our DFT code, r²SCAN single point with density of states, 2 runs (11 atoms, 140 k-points, 936-point k-mesh for the density of states): 32 to 51 s each on 16 vCPUs (AMD EPYC).", "Of these, the runs added for the analysis of the shells (methods run: r²SCAN) used 8.5 vCPU-minutes.", "Of these, the runs added for the analysis of the Fermi level (methods run: r²SCAN) used 14 vCPU-minutes.", "A calculation may also rest on runs that weren't added for it."]}}